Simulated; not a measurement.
{"formula": "MgTi5O10", "space_group": "P2_1/m", "property": "band gap", "method": {"name": "HSE06, without phonons or spin–orbit coupling", "program": "dft", "known_error": "In our tests on seven magnetic oxides of Ti or V, HSE06's gap was 0.9 to 2.2 eV wider than the measured one."}, "notes": ["Those differ slightly, which adds to the error of any difference between the runs, and can by itself fail a check.", "HSE06 can hold up moments and open a false gap in a compound that is really a metal, as many with one d electron or a mixed valence are.", "The remaining notes are on the crystal's structure and ground state.", "r²SCAN+U can choose the wrong magnetic order, or give one to a crystal that really has none.", "A U can give moments to a compound with one d electron that really has none, as it does the metal SrVO₃, and VO₂, whose ions really pair."], "caution": "The crystal's structure or ground state is in some doubt; see the notes after the results.", "structure": {"cell": {"a": 5.242, "b": 10.011, "c": 7.492, "beta": 109.63}, "sites": [["Mg", "2e", 0.0403, 0.25, 0.1528], ["Ti", "2e", 0.5433, 0.25, 0.6528], ["Ti", "4f", 0.047, 0.0627, 0.8201], ["Ti", "4f", 0.4533, 0.565, 0.6844], ["O", "2e", 0.4169, 0.25, 0.3641], ["O", "2e", 0.9125, 0.25, 0.8595], ["O", "4f", 0.181, 0.6116, 0.7726], ["O", "4f", 0.2185, 0.0651, 0.0942], ["O", "4f", 0.2851, 0.5681, 0.4053], ["O", "4f", 0.3194, 0.1165, 0.7268]], "relaxed_in": "r²SCAN+U (U = 1.4 eV on Ti)", "starting_structure": "a calculated one from the Materials Project"}, "values": {"gap_type": null, "least_direct_gap_eV": null, "sizes_of_the_largest_moments_within_atomic_spheres_μB": {"Ti": 0.65}}, "ground_state": {"method": "r²SCAN+U", "program": "dft", "energy_above_hull_meV_per_atom": 0, "band_gap_eV": 0.0, "magnetic_order": "antiferromagnetic"}, "notes_on_the_results": {"notes": ["Whether the gap is direct is left open, since the calculated cell, of 64 atoms, is nearly 4 copies of a smaller one, whose bands it folds together.", "The remaining notes are on the crystal's structure and ground state.", "The crystal comes out as a metal with its U, which suits insulators: a U favours moments, and an order of charges or orbitals that would open a gap can be missed."]}, "run_times": {"this_property": ["HSE06 single point with band energies, 5 runs (64 atoms, 6 k-points, spin-polarised): from 1.7 min (bands at 6 k-points) to 3.6 min (bands at 11 k-points) on 32 vCPUs (AMD EPYC), summing to 11 min.", "PBEsol+U single point, 2 runs (64 atoms, 4 k-points, spin-polarised): 31 to 48 s each on 4 vCPUs (AMD EPYC).", "PBEsol+U search for the lowest filling of the orbitals (64 atoms, 4 k-points, spin-polarised, light settings): 9.9 min on 16 vCPUs (AMD EPYC).", "HSE06 single point with band energies (64 atoms, 6 k-points, bands at 6 k-points, spin-polarised): 1.7 h on 32 vCPUs (AMD EPYC).", "Together these used 62 vCPU-hours."]}}